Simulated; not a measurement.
{"series": "Loss of CF3 from M(CF3)2 as a radical, in the gas", "what_changes": "the central atom, M", "about": "These values are gathered from the members' own records, and the series may have further members that aren't given here. A pair of members is compared in the methods that have both. The methods disagree on it if two put it in opposite orders, each by more than any stated margin, and it's otherwise too close to tell if one is within that margin. Signs are counted likewise. A percentage is null where the mean size is within the margin. Agreement between methods doesn't show that they're right.", "quantities": [{"quantity": "the reaction's enthalpy at 298 K, in kJ/mol", "methods_and_checks": ["Single points, in Gaussian bases, on PBE0-D3(BJ) structures, with shared vibrational and spin–orbit terms. CCSD(T) is in a triple-zeta basis, with MP2's correction to quadruple zeta. A member may never have been made. The check that follows covers only the members that are marked as within it. On 36 measured main-group bond enthalpies (nearly all to H, halogens or alkyls, and none of them to Ga or In), ωB97M-V is off by a mean of 10 kJ/mol (3.1%), and passes the marks that were set beforehand."], "members": [{"member": "Mg(CF3)2", "ωB97M-V": 276.8, "PBE0-D3(BJ)": 242.8, "r²SCAN-D4": 236.2, "ωB97M(2)": 261.6, "CCSD(T)": 267.7}, {"member": "Zn(CF3)2", "note": "Bonds like this one missed the check: ωB97M-V puts the first bonds of ZnEt2, CdMe2 and HgMe2 15 to 26% over their measured values, and CCSD(T) is high too.", "ωB97M-V": 300.5, "PBE0-D3(BJ)": 274.5, "r²SCAN-D4": 271.2, "ωB97M(2)": 300.7, "CCSD(T)": 307.1}, {"member": "Se(CF3)2", "note": "It's within the check.", "ωB97M-V": 263.5, "PBE0-D3(BJ)": 251.8, "r²SCAN-D4": 249.8, "ωB97M(2)": 267.5, "CCSD(T)": 262.6}, {"member": "Te(CF3)2", "note": "It's within the check. Te(CF3) has a degenerate ground state, whose spin–orbit lowering (about 23 kJ/mol to first order) is treated only roughly, and may be missed in part or wholly. Every method shares that error.", "ωB97M-V": 211.1, "PBE0-D3(BJ)": 200.4, "r²SCAN-D4": 196.7, "ωB97M(2)": 214.5, "CCSD(T)": 210.6}], "agreement": {"margin": 4.0, "all methods": {"on_each_member's_sign": {"agree": 4, "disagree": 0}, "on_each_pair's_order": {"agree": 5, "disagree": 1}}, "PBE0-D3(BJ) against ωB97M-V": {"on_each_member's_sign": {"agree": 4, "disagree": 0}, "on_each_pair's_order": {"agree": 5, "disagree": 1}, "mean_difference": -20.6, "mean_absolute_difference_as_percent_of_the_mean_size": 7.8, "mean_absolute_difference_in_changes_between_members_as_percent_of_their_mean_size": 29.9}, "r²SCAN-D4 against ωB97M-V": {"on_each_member's_sign": {"agree": 4, "disagree": 0}, "on_each_pair's_order": {"agree": 5, "disagree": 1}, "mean_difference": -24.5, "mean_absolute_difference_as_percent_of_the_mean_size": 9.3, "mean_absolute_difference_in_changes_between_members_as_percent_of_their_mean_size": 34.0}, "ωB97M(2) against ωB97M-V": {"on_each_member's_sign": {"agree": 4, "disagree": 0}, "on_each_pair's_order": {"agree": 5, "disagree": 1}, "mean_difference": -1.9, "mean_absolute_difference_as_percent_of_the_mean_size": 2.2, "mean_absolute_difference_in_changes_between_members_as_percent_of_their_mean_size": 21.6}, "CCSD(T) against ωB97M-V": {"on_each_member's_sign": {"agree": 4, "disagree": 0}, "on_each_pair's_order": {"agree": 6, "disagree": 0}, "mean_difference": -0.975, "mean_absolute_difference_as_percent_of_the_mean_size": 1.6, "mean_absolute_difference_in_changes_between_members_as_percent_of_their_mean_size": 16.9}}}, {"quantity": "the length of the bond that breaks, in Å", "methods_and_checks": ["Relaxed in PBE0-D3(BJ), in the DFT code. On 33 measured gas-phase bond lengths, PBE0-D3(BJ) is off by a mean of 0.009 Å (0.5%), and passes the marks that were set beforehand."], "members": [{"member": "Mg(CF3)2", "PBE0-D3(BJ)": 2.14}, {"member": "Zn(CF3)2", "PBE0-D3(BJ)": 1.975}, {"member": "Se(CF3)2", "PBE0-D3(BJ)": 1.967}, {"member": "Te(CF3)2", "PBE0-D3(BJ)": 2.179}]}]}